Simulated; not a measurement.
{"formula": "NiGa", "space_group": "Pm-3m", "property": "the formation energy and the cohesive energy", "method": {"name": "the RPA on formation and cohesion, starting from the crystal as relaxed in r²SCAN", "program": "VASP 6.6.1", "as_run": ["VASP calculated the energy by the RPA, with exact exchange, on r²SCAN's orbitals, for the structure that r²SCAN relaxed, and moved no atom."], "by_quantity": ["formation energy, cohesive energy: RPA"], "in_general": "Exact exchange plus correlation in the random-phase approximation (RPA), on r²SCAN's orbitals, for the relaxed crystal, its elements and most free atoms, without vibrations. It takes metals and magnets. In our tests it missed 41 measured formation enthalpies by 0.05 eV per atom on average, and r²SCAN by 0.07. Twelve light insulators' cohesive energies were 0.1 to 0.4 eV per atom below the measurements in Goldzak et al. (2022). VASP gives the exchange and correlation energies. In a second check, our DFT code repeats them for the crystal and most elements, but no free atom. Our own scripts combine and extrapolate runs with several cutoffs, k-meshes, boxes and frozen cores.", "caveats": ["The error is judged from the changes with the k-mesh and from tests against a second program. The cohesive energy's error also has an allowance for the free atoms, which is largest, and partly a guess, for an open d shell. Both errors leave out the RPA's own error.", "The RPA's orbitals, r²SCAN's and not PBEsol's, were chosen here partly because they matched measured energies and volumes slightly better, in tests that may have included this crystal."]}, "notes": ["VASP calculated the energy by the RPA, with exact exchange, on r²SCAN's orbitals, for the structure that r²SCAN relaxed, and moved no atom.", "The error is judged from the changes with the k-mesh and from tests against a second program. The cohesive energy's error also has an allowance for the free atoms, which is largest, and partly a guess, for an open d shell. Both errors leave out the RPA's own error. Between two forms of one formula the elements cancel, which usually leaves an error of 0.01 to 0.025 eV per atom. The calculations went as far as 216 k-points for NiGa."], "values": {"formation_energy_by_the_RPA_in_eV_per_atom": -0.38, "cohesive_energy_by_the_RPA_in_eV_per_atom": 3.87}, "structure": {"cell": {"a": 2.878}, "sites": [["Ni", "1a", 0, 0, 0], ["Ga", "1b", 0.5, 0.5, 0.5]], "relaxed_in": "r²SCAN", "starting_structure": "a measured one from the Crystallography Open Database"}, "notes_on_the_results": {"notes": ["Formation energy by the RPA: −0.38 ± 0.04 eV per atom, from ferromagnetic fcc Ni (space group Fm-3m) and α-Ga (space group Cmce), whose energies were found beforehand. r²SCAN makes the moments of metallic Ni too large, so the magnetic part of its energy is the RPA's on PBEsol's orbitals, which in VASP changes the metal's energy by only 0.001 eV for each Ni atom. Solid Ni and Ga are as r²SCAN+rVV10 relaxed them.", "r²SCAN itself gives a formation energy of −0.361 eV per atom.", "Cohesive energy by the RPA: 3.87 ± 0.31 eV per atom, from free atoms, without zero-point motion. For comparison, it gives 4.3 ± 0.6 for ferromagnetic fcc Ni and 2.72 for α-Ga, in eV per atom.", "r²SCAN itself gives a cohesive energy of 4.11 eV per atom. On the same structure as the RPA, exact exchange alone gives −1.2 eV per atom, so that without correlation the crystal wouldn't be bound."], "on_the_method": {"uncertainty_of_the_calculation": {"formation energy": "0.04 eV per atom", "cohesive energy": "0.31 eV per atom"}}}, "run_times": {"this_calculation": ["Choice of k-meshes: 1 s on 4 vCPUs (AMD EPYC).", "VASP, r²SCAN ground state (2 atoms, 24×24×24 k-mesh): 77 s on 16 vCPUs (Intel Xeon).", "VASP, RPA@r²SCAN total energy with its ground state (2 atoms, 4×4×4 k-mesh, 540 eV cutoff, all bands, 360 eV response cutoff): 5.6 min on 16 vCPUs (AMD EPYC).", "VASP, EXX@r²SCAN energy with its ground state, 2 runs (2 atoms, 4×4×4 k-mesh): 19 to 28 s each on 16 vCPUs.", "VASP, RPA@r²SCAN total energy at reduced cutoffs with its ground state, 3 runs (2 atoms, 400 eV cutoff, bands to 220 eV, 150 eV response cutoff): from 45 s (4×4×4 k-mesh) to 3.4 min (6×6×6 k-mesh) on 16 vCPUs (AMD EPYC), summing to 5.3 min.", "Together these used 3.5 vCPU-hours."]}}